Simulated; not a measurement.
{"series": "the reactions of one O vacancy (at O263, a vacancy of O) in a stack of SiO₂ on the polar faces of GaN, by the reagent", "what_changes": "the reagent", "about": "These values are gathered from the members' own records, and the series may have further members that aren't given here. A pair of members is compared in the methods that have both. The methods disagree on it if two put it in opposite orders, each by more than any stated margin, and it's otherwise too close to tell if one is within that margin. Signs are counted likewise. A percentage is null where the mean size is within the margin. Agreement between methods doesn't show that they're right.", "quantities": [{"quantity": "the barrier from the start, in eV", "methods_and_checks": [{"for": ["H that leaves"], "about": "Plane-wave PAW DFT, with waves that fade out about a cutoff of 510 eV and end at 561, the one k-point (¼, ¼, ¼) and 0.01 eV of Gaussian smearing. A learned potential proposed each route, and r²SCAN and HSE06 each relaxed its ends and its elastic band, unless a member's note says otherwise. The other hybrids are single points on HSE06's path, and the other functionals on r²SCAN's. Each member has its own lowest route, so the partner atoms can differ, as well as what the series changes. A route has a start and an end. Each is this route's own local minimum, with the reactants or the products side by side, and their lowest form can lie well under it. Against 10 measured activation energies of H₂'s reaction with dangling bonds and of the H's loss, with zero-point terms, HSE06 was 0.35 eV off on average (16% of their size). That missed our marks, but beat predicting no change between like cases. The others' mean misses were: HISS 0.36 eV (17%), r²SCAN 0.39 eV (18%). At the Si and Ge of a channel, its barriers counted from H₂ in the gas were on average 0.33 eV too low (21%), and its energies to free an H atom 0.48 eV too high (18%). Some of the measured barriers count from H₂ dissolved in the oxide, which could move that first error by 0.1 eV (6%) either way. Those are all in Si, SiGe, SiC or SiO₂, and no other material's, passivant's or step's energy was checked."}, {"for": ["H₂", "H₂O"], "about": "Plane-wave PAW DFT, with waves that fade out about a cutoff of 510 eV and end at 561, the one k-point (¼, ¼, ¼) and 0.01 eV of Gaussian smearing. A learned potential proposed each route, and r²SCAN and HSE06 each relaxed its ends and its elastic band, unless a member's note says otherwise. The other hybrids are single points on HSE06's path, and the other functionals on r²SCAN's. Each member has its own lowest route, so the partner atoms can differ, as well as what the series changes. A route has a start and an end. Each is this route's own local minimum, with the reactants or the products side by side, and their lowest form can lie well under it. A site alone was relaxed once from the clean stack's structure, with no search for lower forms. Against 10 measured activation energies of H₂'s reaction with dangling bonds and of the H's loss, with zero-point terms, HSE06 was 0.35 eV off on average (16% of their size). That missed our marks, but beat predicting no change between like cases. The others' mean misses were: HISS 0.36 eV (17%), r²SCAN 0.39 eV (18%). At the Si and Ge of a channel, its barriers counted from H₂ in the gas were on average 0.33 eV too low (21%), and its energies to free an H atom 0.48 eV too high (18%). Some of the measured barriers count from H₂ dissolved in the oxide, which could move that first error by 0.1 eV (6%) either way. Those are all in Si, SiGe, SiC or SiO₂, and no other material's, passivant's or step's energy was checked."}], "members": [{"member": "H that leaves", "note": "The step is Si–H–Si → Si–Si + H on a nearby anion, in a cell of charge +1. In r²SCAN another route's end, with the products placed otherwise, lies 0.39 eV under this one's, so the barrier from there is that much higher.", "HSE06": 2.23, "HISS": 2.51, "r²SCAN": 2.24}, {"member": "H₂", "note": "The step is Si–Si + H₂ → Si–H + H–Si. In HSE06 and r²SCAN an atom over 5 Å away moves by over 0.4 Å between the ends, so the energies may include a change in the stack itself.", "HSE06": 2.64, "HISS": 2.87, "r²SCAN": 2.54, "r²SCAN+rVV10": 2.52, "RPBE": 2.53}, {"member": "H₂O", "note": "The step is Si–Si + H₂O → Si–OH + H–Si. In HSE06 and r²SCAN an atom over 5 Å away moves by over 0.4 Å between the ends, so the energies may include a change in the stack itself.", "HSE06": 1.1, "HISS": 1.2, "r²SCAN": 1.0, "r²SCAN+rVV10": 1.01, "RPBE": 0.98}], "agreement": {"margin": 0.05, "all methods": {"on_each_member's_sign": {"agree": 3, "disagree": 0}, "on_each_pair's_order": {"agree": 3, "disagree": 0}}, "HISS against HSE06": {"on_each_member's_sign": {"agree": 3, "disagree": 0}, "on_each_pair's_order": {"agree": 3, "disagree": 0}, "mean_difference": 0.203, "mean_absolute_difference_as_percent_of_the_mean_size": 10.2, "mean_absolute_difference_in_changes_between_members_as_percent_of_their_mean_size": 11.7}, "r²SCAN against HSE06": {"on_each_member's_sign": {"agree": 3, "disagree": 0}, "on_each_pair's_order": {"agree": 3, "disagree": 0}, "mean_difference": -0.0633, "mean_absolute_difference_as_percent_of_the_mean_size": 3.5, "mean_absolute_difference_in_changes_between_members_as_percent_of_their_mean_size": 7.1}, "r²SCAN+rVV10 against HSE06": {"on_each_member's_sign": {"agree": 2, "disagree": 0}, "on_each_pair's_order": {"agree": 1, "disagree": 0}, "mean_difference": -0.105, "mean_absolute_difference_as_percent_of_the_mean_size": 5.6, "mean_absolute_difference_in_changes_between_members_as_percent_of_their_mean_size": 1.9}, "RPBE against HSE06": {"on_each_member's_sign": {"agree": 2, "disagree": 0}, "on_each_pair's_order": {"agree": 1, "disagree": 0}, "mean_difference": -0.115, "mean_absolute_difference_as_percent_of_the_mean_size": 6.1, "mean_absolute_difference_in_changes_between_members_as_percent_of_their_mean_size": 0.6}}}, {"quantity": "the reverse barrier, in eV", "methods_and_checks": [{"for": ["H that leaves"], "about": "Plane-wave PAW DFT, with waves that fade out about a cutoff of 510 eV and end at 561, the one k-point (¼, ¼, ¼) and 0.01 eV of Gaussian smearing. A learned potential proposed each route, and r²SCAN and HSE06 each relaxed its ends and its elastic band, unless a member's note says otherwise. The other hybrids are single points on HSE06's path, and the other functionals on r²SCAN's. Each member has its own lowest route, so the partner atoms can differ, as well as what the series changes. A route has a start and an end. Each is this route's own local minimum, with the reactants or the products side by side, and their lowest form can lie well under it. Against 10 measured activation energies of H₂'s reaction with dangling bonds and of the H's loss, with zero-point terms, HSE06 was 0.35 eV off on average (16% of their size). That missed our marks, but beat predicting no change between like cases. The others' mean misses were: HISS 0.36 eV (17%), r²SCAN 0.39 eV (18%). At the Si and Ge of a channel, its barriers counted from H₂ in the gas were on average 0.33 eV too low (21%), and its energies to free an H atom 0.48 eV too high (18%). Some of the measured barriers count from H₂ dissolved in the oxide, which could move that first error by 0.1 eV (6%) either way. Those are all in Si, SiGe, SiC or SiO₂, and no other material's, passivant's or step's energy was checked."}, {"for": ["H₂", "H₂O"], "about": "Plane-wave PAW DFT, with waves that fade out about a cutoff of 510 eV and end at 561, the one k-point (¼, ¼, ¼) and 0.01 eV of Gaussian smearing. A learned potential proposed each route, and r²SCAN and HSE06 each relaxed its ends and its elastic band, unless a member's note says otherwise. The other hybrids are single points on HSE06's path, and the other functionals on r²SCAN's. Each member has its own lowest route, so the partner atoms can differ, as well as what the series changes. A route has a start and an end. Each is this route's own local minimum, with the reactants or the products side by side, and their lowest form can lie well under it. A site alone was relaxed once from the clean stack's structure, with no search for lower forms. Against 10 measured activation energies of H₂'s reaction with dangling bonds and of the H's loss, with zero-point terms, HSE06 was 0.35 eV off on average (16% of their size). That missed our marks, but beat predicting no change between like cases. The others' mean misses were: HISS 0.36 eV (17%), r²SCAN 0.39 eV (18%). At the Si and Ge of a channel, its barriers counted from H₂ in the gas were on average 0.33 eV too low (21%), and its energies to free an H atom 0.48 eV too high (18%). Some of the measured barriers count from H₂ dissolved in the oxide, which could move that first error by 0.1 eV (6%) either way. Those are all in Si, SiGe, SiC or SiO₂, and no other material's, passivant's or step's energy was checked."}], "members": [{"member": "H that leaves", "note": "The step is Si–H–Si → Si–Si + H on a nearby anion, in a cell of charge +1. In r²SCAN another route's end, with the products placed otherwise, lies 0.39 eV under this one's, so the barrier from there is that much higher.", "HSE06": 1.69, "HISS": 1.84, "r²SCAN": 1.59}, {"member": "H₂", "note": "The step is Si–Si + H₂ → Si–H + H–Si. In HSE06 and r²SCAN an atom over 5 Å away moves by over 0.4 Å between the ends, so the energies may include a change in the stack itself.", "HSE06": 2.73, "HISS": 3.08, "r²SCAN": 2.62, "r²SCAN+rVV10": 2.6, "RPBE": 2.41}, {"member": "H₂O", "note": "The step is Si–Si + H₂O → Si–OH + H–Si. In HSE06 and r²SCAN an atom over 5 Å away moves by over 0.4 Å between the ends, so the energies may include a change in the stack itself.", "HSE06": 1.79, "HISS": 1.89, "r²SCAN": 1.81, "r²SCAN+rVV10": 1.8, "RPBE": 1.84}], "agreement": {"margin": 0.05, "all methods": {"on_each_member's_sign": {"agree": 3, "disagree": 0}, "on_each_pair's_order": {"agree": 2, "disagree": 0, "too_close_to_tell": 1}}, "HISS against HSE06": {"on_each_member's_sign": {"agree": 3, "disagree": 0}, "on_each_pair's_order": {"agree": 2, "disagree": 0, "too_close_to_tell": 1}, "mean_difference": 0.2, "mean_absolute_difference_as_percent_of_the_mean_size": 9.7, "mean_absolute_difference_in_changes_between_members_as_percent_of_their_mean_size": 24.0}, "r²SCAN against HSE06": {"on_each_member's_sign": {"agree": 3, "disagree": 0}, "on_each_pair's_order": {"agree": 3, "disagree": 0}, "mean_difference": -0.0633, "mean_absolute_difference_as_percent_of_the_mean_size": 3.7, "mean_absolute_difference_in_changes_between_members_as_percent_of_their_mean_size": 12.5}, "r²SCAN+rVV10 against HSE06": {"on_each_member's_sign": {"agree": 2, "disagree": 0}, "on_each_pair's_order": {"agree": 1, "disagree": 0}, "mean_difference": -0.06, "mean_absolute_difference_as_percent_of_the_mean_size": 3.1, "mean_absolute_difference_in_changes_between_members_as_percent_of_their_mean_size": 14.9}, "RPBE against HSE06": {"on_each_member's_sign": {"agree": 2, "disagree": 0}, "on_each_pair's_order": {"agree": 1, "disagree": 0}, "mean_difference": -0.135, "mean_absolute_difference_as_percent_of_the_mean_size": 8.2, "mean_absolute_difference_in_changes_between_members_as_percent_of_their_mean_size": 39.4}}}, {"quantity": "the reaction energy, in eV", "methods_and_checks": [{"for": ["H that leaves"], "about": "Plane-wave PAW DFT, with waves that fade out about a cutoff of 510 eV and end at 561, the one k-point (¼, ¼, ¼) and 0.01 eV of Gaussian smearing. A learned potential proposed each route, and r²SCAN and HSE06 each relaxed its ends and its elastic band, unless a member's note says otherwise. The other hybrids are single points on HSE06's path, and the other functionals on r²SCAN's. Each member has its own lowest route, so the partner atoms can differ, as well as what the series changes. A route has a start and an end. Each is this route's own local minimum, with the reactants or the products side by side, and their lowest form can lie well under it. Against 10 measured activation energies of H₂'s reaction with dangling bonds and of the H's loss, with zero-point terms, HSE06 was 0.35 eV off on average (16% of their size). That missed our marks, but beat predicting no change between like cases. The others' mean misses were: HISS 0.36 eV (17%), r²SCAN 0.39 eV (18%). At the Si and Ge of a channel, its barriers counted from H₂ in the gas were on average 0.33 eV too low (21%), and its energies to free an H atom 0.48 eV too high (18%). Some of the measured barriers count from H₂ dissolved in the oxide, which could move that first error by 0.1 eV (6%) either way. Those are all in Si, SiGe, SiC or SiO₂, and no other material's, passivant's or step's energy was checked."}, {"for": ["H₂", "H₂O"], "about": "Plane-wave PAW DFT, with waves that fade out about a cutoff of 510 eV and end at 561, the one k-point (¼, ¼, ¼) and 0.01 eV of Gaussian smearing. A learned potential proposed each route, and r²SCAN and HSE06 each relaxed its ends and its elastic band, unless a member's note says otherwise. The other hybrids are single points on HSE06's path, and the other functionals on r²SCAN's. Each member has its own lowest route, so the partner atoms can differ, as well as what the series changes. A route has a start and an end. Each is this route's own local minimum, with the reactants or the products side by side, and their lowest form can lie well under it. A site alone was relaxed once from the clean stack's structure, with no search for lower forms. Against 10 measured activation energies of H₂'s reaction with dangling bonds and of the H's loss, with zero-point terms, HSE06 was 0.35 eV off on average (16% of their size). That missed our marks, but beat predicting no change between like cases. The others' mean misses were: HISS 0.36 eV (17%), r²SCAN 0.39 eV (18%). At the Si and Ge of a channel, its barriers counted from H₂ in the gas were on average 0.33 eV too low (21%), and its energies to free an H atom 0.48 eV too high (18%). Some of the measured barriers count from H₂ dissolved in the oxide, which could move that first error by 0.1 eV (6%) either way. Those are all in Si, SiGe, SiC or SiO₂, and no other material's, passivant's or step's energy was checked."}], "members": [{"member": "H that leaves", "note": "The step is Si–H–Si → Si–Si + H on a nearby anion, in a cell of charge +1. In r²SCAN another route's end, with the products placed otherwise, lies 0.39 eV under this one's, so the barrier from there is that much higher.", "HSE06": 0.54, "HISS": 0.68, "r²SCAN": 0.65}, {"member": "H₂", "note": "The step is Si–Si + H₂ → Si–H + H–Si. In HSE06 and r²SCAN an atom over 5 Å away moves by over 0.4 Å between the ends, so the energies may include a change in the stack itself.", "HSE06": -0.09, "HISS": -0.21, "r²SCAN": -0.08, "r²SCAN+rVV10": -0.08, "RPBE": 0.12}, {"member": "H₂O", "note": "The step is Si–Si + H₂O → Si–OH + H–Si. In HSE06 and r²SCAN an atom over 5 Å away moves by over 0.4 Å between the ends, so the energies may include a change in the stack itself.", "HSE06": -0.69, "HISS": -0.7, "r²SCAN": -0.81, "r²SCAN+rVV10": -0.8, "RPBE": -0.86}], "agreement": {"margin": 0.05, "all methods": {"on_each_member's_sign": {"agree": 2, "disagree": 1}, "on_each_pair's_order": {"agree": 3, "disagree": 0}}, "HISS against HSE06": {"on_each_member's_sign": {"agree": 3, "disagree": 0}, "on_each_pair's_order": {"agree": 3, "disagree": 0}, "mean_difference": 0.00333, "mean_absolute_difference_as_percent_of_the_mean_size": 20.5, "mean_absolute_difference_in_changes_between_members_as_percent_of_their_mean_size": 21.1}, "r²SCAN against HSE06": {"on_each_member's_sign": {"agree": 3, "disagree": 0}, "on_each_pair's_order": {"agree": 3, "disagree": 0}, "mean_difference": 0.0, "mean_absolute_difference_as_percent_of_the_mean_size": 18.2, "mean_absolute_difference_in_changes_between_members_as_percent_of_their_mean_size": 18.7}, "r²SCAN+rVV10 against HSE06": {"on_each_member's_sign": {"agree": 2, "disagree": 0}, "on_each_pair's_order": {"agree": 1, "disagree": 0}, "mean_difference": -0.05, "mean_absolute_difference_as_percent_of_the_mean_size": 15.4, "mean_absolute_difference_in_changes_between_members_as_percent_of_their_mean_size": 20.0}, "RPBE against HSE06": {"on_each_member's_sign": {"agree": 1, "disagree": 1}, "on_each_pair's_order": {"agree": 1, "disagree": 0}, "mean_difference": 0.02, "mean_absolute_difference_as_percent_of_the_mean_size": 48.7, "mean_absolute_difference_in_changes_between_members_as_percent_of_their_mean_size": 63.3}}}, {"quantity": "the top's height over the separated reactants, with the site neutral, any molecule in the gas and any carrier at the band edge of GaN, in eV", "methods_and_checks": ["Plane-wave PAW DFT, with waves that fade out about a cutoff of 510 eV and end at 561, the one k-point (¼, ¼, ¼) and 0.01 eV of Gaussian smearing. A learned potential proposed each route, and r²SCAN and HSE06 each relaxed its ends and its elastic band, unless a member's note says otherwise. The other hybrids are single points on HSE06's path, and the other functionals on r²SCAN's. Each member has its own lowest route, so the partner atoms can differ, as well as what the series changes. A route has a start and an end. Each is this route's own local minimum, with the reactants or the products side by side, and their lowest form can lie well under it. A site alone was relaxed once from the clean stack's structure, with no search for lower forms. Against 10 measured activation energies of H₂'s reaction with dangling bonds and of the H's loss, with zero-point terms, HSE06 was 0.35 eV off on average (16% of their size). That missed our marks, but beat predicting no change between like cases. The others' mean misses were: HISS 0.36 eV (17%), r²SCAN 0.39 eV (18%). At the Si and Ge of a channel, its barriers counted from H₂ in the gas were on average 0.33 eV too low (21%), and its energies to free an H atom 0.48 eV too high (18%). Some of the measured barriers count from H₂ dissolved in the oxide, which could move that first error by 0.1 eV (6%) either way. Those are all in Si, SiGe, SiC or SiO₂, and no other material's, passivant's or step's energy was checked."], "members": [{"member": "H₂", "note": "The step is Si–Si + H₂ → Si–H + H–Si. In HSE06 and r²SCAN an atom over 5 Å away moves by over 0.4 Å between the ends, so the energies may include a change in the stack itself.", "HSE06": 2.75, "HISS": 2.94, "r²SCAN": 2.58, "r²SCAN+rVV10": 2.46, "RPBE": 2.87}, {"member": "H₂O", "note": "The step is Si–Si + H₂O → Si–OH + H–Si. In HSE06 and r²SCAN an atom over 5 Å away moves by over 0.4 Å between the ends, so the energies may include a change in the stack itself.", "HSE06": 0.58, "HISS": 0.5, "r²SCAN": 0.24, "r²SCAN+rVV10": 0.02, "RPBE": 1.26}], "agreement": {"margin": 0.05, "all methods": {"on_each_member's_sign": {"agree": 1, "disagree": 0, "too_close_to_tell": 1}, "on_each_pair's_order": {"agree": 1, "disagree": 0}}, "HISS against HSE06": {"on_each_member's_sign": {"agree": 2, "disagree": 0}, "on_each_pair's_order": {"agree": 1, "disagree": 0}, "mean_difference": 0.055, "mean_absolute_difference_as_percent_of_the_mean_size": 8.1, "mean_absolute_difference_in_changes_between_members_as_percent_of_their_mean_size": 12.4}, "r²SCAN against HSE06": {"on_each_member's_sign": {"agree": 2, "disagree": 0}, "on_each_pair's_order": {"agree": 1, "disagree": 0}, "mean_difference": -0.255, "mean_absolute_difference_as_percent_of_the_mean_size": 15.3, "mean_absolute_difference_in_changes_between_members_as_percent_of_their_mean_size": 7.8}, "r²SCAN+rVV10 against HSE06": {"on_each_member's_sign": {"agree": 1, "disagree": 0, "too_close_to_tell": 1}, "on_each_pair's_order": {"agree": 1, "disagree": 0}, "mean_difference": -0.425, "mean_absolute_difference_as_percent_of_the_mean_size": 25.5, "mean_absolute_difference_in_changes_between_members_as_percent_of_their_mean_size": 12.4}, "RPBE against HSE06": {"on_each_member's_sign": {"agree": 2, "disagree": 0}, "on_each_pair's_order": {"agree": 1, "disagree": 0}, "mean_difference": 0.4, "mean_absolute_difference_as_percent_of_the_mean_size": 24.0, "mean_absolute_difference_in_changes_between_members_as_percent_of_their_mean_size": 25.8}}}]}